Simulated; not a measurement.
{"material": "amorphous Si₁₂Te₈₂Se₆", "nominal_atomic_percent": {"Se": 6.0, "Si": 12.0, "Te": 82.0}, "how_its_cells_were_made": "A learned potential (a NEP) cooled 6 melts of about 100 atoms (starting temperature 1200 K) at 0.7 K/ps, under 0.3 GPa, and another, PET-MAD, annealed them. VASP, in r²SCAN+rVV10 without spin, then relaxed each glass's atoms and volume at 0 K. The melts were cooled under a load, which was chosen to bring six trial glasses near their measured densities. So fast a quench leaves more disorder than a real glass has, and the composition may really crystallise or unmix.", "cell": "Number 3 of 5. One cell's values scatter about the glass's.", "atoms_in_the_cell": {"Se": 6, "Si": 12, "Te": 82}, "structure": {"method": "A learned potential's quench, last relaxed in r²SCAN+rVV10 by our DFT code.", "cubic_cell_side_angstrom": 15.286, "positions_angstrom": {"Se": [[8.38, 5.19, 1.15], [14.73, 13.04, 2.5], [8.89, 7.43, 4.45], [6.16, 6.21, 6.23], [12.1, 10.7, 3.21], [10.07, 10.85, 11.01]], "Si": [[14.16, 3.15, 1.04], [12.21, 9.9, 1.03], [8.31, 6.91, 6.61], [0.05, 12.51, 6.71], [10.61, 12.19, 2.28], [7.08, 4.32, 2.84], [13.23, 14.14, 3.85], [7.39, 12.19, 4.73], [6.9, 6.33, 4.06], [6.9, 6.83, 0.5], [1.31, 0.58, 15.21], [0.83, 14.61, 3.42]], "Te": [[13.53, 5.76, 9.93], [8.23, 8.81, 14.91], [5.07, 9.89, 13.11], [1.55, 5.73, 1.18], [13.93, 11.21, 12.56], [14.72, 10.03, 6.67], [4.47, 7.67, 9.89], [10.35, 1.62, 14.63], [13.48, 7.03, 2.18], [14.45, 9.31, 0.02], [5.49, 0.47, 8.66], [11.29, 1.65, 6.65], [9.73, 4.96, 7.49], [11.77, 3.33, 1.91], [14.31, 8.38, 10.82], [10.84, 4.17, 13.4], [8.07, 7.64, 12.25], [4.59, 11.9, 7.12], [12.06, 2.57, 9.3], [6.0, 14.34, 4.76], [2.17, 2.5, 13.71], [2.92, 14.37, 9.07], [8.78, 0.85, 7.34], [3.95, 12.53, 10.94], [5.24, 12.28, 14.59], [1.13, 7.4, 4.42], [5.39, 5.83, 13.96], [10.61, 6.84, 11.35], [14.83, 14.18, 12.37], [9.95, 0.25, 10.29], [5.88, 10.24, 5.35], [5.49, 7.66, 2.44], [8.52, 2.51, 3.9], [4.65, 11.46, 1.83], [14.1, 0.79, 0.18], [2.55, 6.04, 11.03], [13.36, 3.03, 12.1], [15.11, 4.66, 14.45], [7.53, 3.3, 8.07], [4.87, 3.35, 2.12], [4.15, 0.55, 12.76], [11.24, 15.06, 12.75], [9.02, 12.59, 6.6], [12.14, 12.3, 10.63], [0.27, 12.98, 9.18], [11.13, 11.86, 15.12], [2.0, 13.59, 5.44], [1.73, 1.85, 6.95], [8.18, 11.53, 2.42], [0.65, 3.58, 2.77], [13.87, 0.34, 8.97], [10.92, 14.59, 3.01], [2.14, 7.35, 13.48], [2.74, 0.13, 2.0], [12.31, 8.53, 12.83], [14.44, 4.52, 6.13], [0.76, 3.96, 8.52], [5.68, 0.58, 15.03], [1.2, 8.89, 8.42], [10.41, 10.24, 6.77], [6.8, 6.22, 9.78], [0.28, 1.48, 10.91], [6.85, 3.5, 13.56], [2.84, 7.49, 6.54], [12.95, 6.57, 7.29], [8.63, 8.75, 8.32], [7.49, 14.05, 10.65], [1.67, 13.65, 14.04], [2.18, 10.31, 1.09], [6.06, 11.44, 9.47], [10.97, 7.71, 0.96], [5.71, 2.16, 10.94], [12.93, 13.09, 6.12], [4.26, 2.77, 6.36], [7.42, 0.29, 2.68], [8.81, 3.71, 11.52], [8.41, 12.13, 12.45], [1.07, 10.06, 3.6], [12.21, 5.22, 3.96], [3.68, 4.58, 4.3], [2.37, 9.89, 12.39], [14.44, 1.02, 4.32]]}}, "density": {"method": "The volume that VASP's r²SCAN+rVV10 gave after the learned potential's quench.", "known_error": "It was about 4% under the measured density in 32 chalcogenide glasses and films.", "g_per_cm3": 5.24}, "thermal_conductivity": {"method": "Calculated by the harmonic theory of Allen and Feldman, in r²SCAN+rVV10 without spin, by our plane-wave PAW DFT code. That relaxed the cell's atoms again at its volume, to 0.003 eV/Å, and found its force constants by perturbation theory, at 300 eV and Γ. They were interpolated to 4×4×4 wavevectors. The long-ranged forces of the Born charges are left out in this cell, where the filled and empty levels at that k-point, which may be a defect's, lie within 0.5 eV, and the levels there are smeared by 0.05 eV. A mode's diffusivity sums its couplings to the others by the heat flux, and we gave that sum's delta function a Gaussian's standard deviation of 0.27 meV, which is four spacings of the lower half of the modes. The modes have Bose–Einstein statistics, and the structure is frozen at every temperature. Anharmonicity, the long free paths of sound waves, any electrons' heat and a film's interfaces are left out.", "known_error": "It usually reads low, and it failed its check on changes. For about 35 chalcogenide glasses and films at room temperature, it gave a median of about 0.75 of the measured value, and 0.6 to 1.15 for eight in ten. Most bulk selenides read about 0.7, as did Ge₂Sb₂Te₅, the best-measured film, while one laboratory's films and two Te-rich glasses mostly read high. It followed the changes among bulk Ge–Ga–Se glasses, but among like tellurides it did worse than assuming none. Other temperatures are unchecked, and many such glasses soften or crystallise below 600 K.", "at_300_k_w_per_m_k": 0.118, "along_x_y_and_z_at_300_k_w_per_m_k": [0.115, 0.118, 0.12], "by_temperature_w_per_m_k": {"100 K": 0.112, "150 K": 0.116, "200 K": 0.117, "250 K": 0.118, "300 K": 0.118, "400 K": 0.118, "500 K": 0.118, "600 K": 0.119}}, "notes_on_the_results": {"remarks": ["One melt gave no relaxation. The relaxation stalled."]}, "run_times": ["r²SCAN+rVV10 relaxation, perturbation theory and Allen–Feldman sums in our DFT code (100 atoms): 3,656 s on 16 vCPUs (AMD EPYC)."]}